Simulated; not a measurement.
{"material": "amorphous SiO₂/largely crystalline HfO₂ with an oxide layer of 75% Y and 25% Sc", "family": "dipole layers between amorphous silica and largely crystalline hafnia", "design": {"dopant": "Y", "codopant": "Sc", "share": 25}, "added_cations_1e14_per_cm2": {"Sc": 1.81, "Y": 5.44}, "method": "Learned potentials made this structure. NEP89 quenched the two films, and PET-MAD relaxed them, and then, with every mass set to 25 u, melted the middle of the stack at 5000 K, held it at 3200 K for 4.5 ps, cooled it to 1400 K in 9 ps and then to 100 K, and relaxed it. r²SCAN at 500 eV (PAW, Γ point, dipole correction) then relaxed it for up to 12 steps, towards 0.12 eV/Å. Atoms tagged 0 stayed where the potentials put them, and those tagged 2 moved as one body. The undoped stacks' and crystalline oxides' values were calculated beforehand in the DFT code, with the same PAW files. A threshold shift is the vacuum step of a blank, which is the same stack with a layer of HfO₂, less this stack's.", "check_against_measurements": "This method missed its check: for six elements, differences between mean shifts were 0.32 V off, where 0.25 was allowed and predicting no change gives 0.44. That supports a large change's direction, and not its size. The other quantities are unchecked. Measured with Sc alone, in other stacks: −0.05 V for a whole film of its oxide, with fixed charge taken out (Adachi et al., ECS Transactions 11(4), 157, 2007). Measured with Y alone, in other stacks: −0.14 V for 0.1 nm of its oxide, and −0.22 V for 0.7 nm (Zheng et al., IEEE Transactions on Electron Devices, 2022).", "limits": "There is no silicon channel, gate metal or fixed charge, and the layer was put at the interface by hand. The potentials have no explicit long-range electrostatics. PET-MAD's energies favour large dipoles more than r²SCAN's do, so it probably exaggerates differences between layers. The slab's free faces can set its gap. The melt's height is fixed by an assumed volume for each oxide, which the added thickness mostly repeats.", "note": "This is one small glass. Its step scatters from glass to glass by 0.6 to 1.2 V, depending on the layer, so only the mean of many is a prediction. A state's shares are as the DFT code divides it among the atoms, and another division would give other shares.", "zero_of_the_shifts": "The blank only adds HfO₂ to HfO₂, which should shift nothing, yet its vacuum step lies 0.26 ± 0.05 V from that of the stack with no layer, for an unknown cause. So the zero of these shifts is unsure by about that much, and those from the blank were mostly more negative than the measured ones.", "threshold_shift_of_all_cells_V": {"mean": -0.371, "standard_error": 0.071, "cells": 128, "mean_from_the_stack_with_no_layer": -0.106}, "r2SCAN": {"vacuum_step_hafnia_less_silica_eV": -1.011, "slab_gap_eV": 4.394, "highest_filled_state_shares": {"Si": 0.0, "O": 0.95, "Hf": 0.05, "Sc": 0.0, "Y": 0.0}, "lowest_empty_state_shares": {"Si": 0.01, "O": 0.51, "Hf": 0.25, "Sc": 0.1, "Y": 0.13}, "threshold_shift_V": -0.236, "largest_force_left_eV_per_angstrom": 0.074, "dopants": {"Sc": {"effective_coordination_number": 5.24, "oxygen_bond_angstrom": 2.086, "share_of_its_oxygens_on_Si": 0.7, "share_of_its_oxygens_on_Hf": 0.4}, "Y": {"effective_coordination_number": 4.9, "oxygen_bond_angstrom": 2.265, "share_of_its_oxygens_on_Si": 0.41, "share_of_its_oxygens_on_Hf": 0.67}}, "Si_O_Si_bridges": 40, "oxygens_on_one_Si": 16, "O_O_bonds": 0}, "structure_from_the_learned_potentials": {"cell_angstrom": [10.5, 10.5, 29.0], "elements": "Si O O O O O O Si O Si O O Si O Si Si O O O O O O O Si O Si Si Si O Si O O Si O Si O O O Si Si O O O O O O Si Si O O O O O O Si Si O O O O O Si Si O O O O Si O Si O Si Hf O O Hf O O Hf Hf Hf O O Hf O O Hf O O O O O O Hf Hf O O Hf O O O O O O O O Hf O O Hf O O Hf Hf O O Hf O O O O O O Hf O Hf O O O Hf O O O Hf Hf Hf Hf O O O O O Hf Hf O Sc Y Y O O Y O O O O O Y Sc O Y O O O Y", "tags": "11101010101011101001100101010110001111101001011000011100110100110100000121111222111222112121221211121112111222122122121122212111121221212121222211111111111111111111", "positions_angstrom": [[8.371, 3.579, 11.568], [5.107, 0.866, 11.724], [3.959, 5.463, 12.834], [4.388, 4.452, 6.095], [1.639, 7.267, 11.197], [7.135, 4.186, 6.028], [4.505, 3.393, 11.387], [8.097, 5.47, 6.404], [7.582, 2.167, 11.961], [2.338, 1.19, 5.84], [6.567, 1.345, 9.789], [5.652, 2.505, 7.472], [5.111, 6.983, 9.577], [6.716, 6.573, 9.963], [4.732, 6.681, 13.645], [0.326, 8.301, 8.464], [9.627, 6.874, 12.241], [5.387, 7.601, 8.073], [7.51, 8.94, 7.006], [9.984, 3.362, 11.454], [6.968, 0.86, 14.223], [2.685, 3.723, 7.807], [7.8, 0.941, 7.597], [0.681, 3.984, 10.526], [9.202, 10.196, 5.451], [6.707, 0.864, 11.336], [0.176, 9.542, 5.782], [3.68, 4.798, 11.36], [9.549, 5.746, 5.703], [3.866, 1.884, 11.332], [3.527, 7.703, 14.126], [5.148, 8.707, 5.811], [6.307, 1.23, 8.244], [0.181, 9.492, 7.396], [2.566, 8.46, 10.486], [1.541, 2.693, 15.117], [9.93, 7.97, 9.792], [4.208, 5.682, 10.1], [7.315, 5.254, 9.138], [5.132, 10.328, 6.067], [7.954, 4.495, 12.839], [1.743, 5.409, 5.867], [5.978, 4.854, 8.309], [2.105, 4.324, 11.272], [0.517, 6.892, 7.674], [3.241, 1.781, 9.789], [5.926, 0.177, 15.228], [0.481, 6.482, 6.1], [0.49, 7.967, 5.314], [2.345, 2.781, 5.382], [3.814, 0.568, 5.522], [4.167, 8.133, 10.25], [1.816, 8.689, 9.067], [0.933, 2.88, 9.362], [2.765, 4.144, 6.237], [6.256, 7.944, 6.742], [7.784, 4.144, 10.187], [10.023, 1.01, 15.821], [8.501, 5.274, 7.979], [7.411, 9.981, 11.649], [6.557, 0.323, 5.404], [7.849, 10.387, 6.335], [10.419, 2.461, 15.357], [2.528, 9.692, 11.492], [1.267, 0.123, 5.21], [0.08, 5.445, 10.143], [5.297, 0.058, 7.693], [2.272, 2.344, 8.553], [1.971, 1.234, 7.423], [5.749, 4.013, 6.918], [7.004, 6.656, 6.124], [0.067, 6.889, 10.908], [9.957, 2.165, 23.355], [4.874, 0.911, 19.324], [7.306, 4.166, 19.958], [3.374, 6.846, 18.702], [1.812, 0.5, 20.123], [3.559, 3.914, 23.782], [2.116, 7.413, 22.26], [4.707, 5.662, 23.348], [5.601, 4.468, 16.199], [4.376, 4.976, 18.975], [1.378, 8.353, 17.45], [9.955, 5.664, 23.363], [5.957, 5.663, 21.763], [5.999, 0.412, 23.729], [1.695, 4.149, 16.729], [8.185, 7.176, 14.775], [8.807, 7.416, 23.79], [9.533, 3.033, 14.158], [8.81, 0.421, 23.79], [7.345, 10.44, 19.915], [8.808, 3.913, 23.785], [4.706, 9.16, 23.353], [1.283, 9.142, 19.45], [0.706, 9.158, 21.778], [3.353, 9.029, 18.941], [8.258, 3.916, 17.887], [10.054, 7.572, 19.532], [0.75, 3.916, 23.728], [3.815, 7.034, 16.807], [8.584, 2.062, 18.419], [9.83, 4.335, 19.09], [3.234, 9.161, 21.966], [7.444, 7.335, 20.161], [6.079, 9.052, 15.142], [6.87, 7.631, 16.295], [8.486, 2.166, 21.966], [0.75, 0.414, 23.728], [7.372, 7.415, 22.256], [10.112, 10.123, 18.719], [3.558, 7.412, 23.78], [9.958, 9.164, 23.365], [6.173, 5.755, 19.63], [8.485, 9.167, 21.979], [3.231, 5.663, 21.964], [8.408, 8.78, 19.118], [0.713, 2.164, 21.772], [1.863, 3.912, 20.24], [6.158, 3.182, 17.776], [0.705, 5.667, 21.776], [3.237, 2.162, 21.971], [6.0, 3.919, 23.728], [6.661, 1.319, 18.461], [3.559, 0.411, 23.784], [5.184, 9.309, 19.697], [1.911, 2.614, 18.028], [4.341, 0.603, 14.914], [1.393, 9.105, 14.872], [7.373, 0.416, 22.262], [4.834, 7.308, 20.003], [8.484, 5.666, 21.975], [5.998, 7.409, 23.724], [0.484, 5.774, 19.743], [7.37, 3.916, 22.256], [2.177, 7.442, 15.739], [4.706, 2.163, 23.36], [10.163, 3.608, 16.573], [5.96, 2.169, 21.778], [3.612, 3.957, 16.139], [0.749, 7.415, 23.738], [5.96, 9.159, 21.771], [2.121, 3.912, 22.255], [2.122, 0.412, 22.257], [5.496, 3.242, 14.601], [7.439, 2.77, 14.126], [0.27, 2.087, 19.473], [10.315, 9.562, 16.449], [6.336, 8.727, 18.174], [5.554, 6.17, 15.012], [2.97, 9.861, 13.502], [1.719, 5.64, 18.118], [2.963, 1.703, 12.701], [7.689, 4.143, 15.815], [1.977, 7.272, 20.179], [6.37, 0.606, 16.721], [9.4, 5.395, 14.296], [3.608, 2.5, 14.51], [1.039, 5.83, 15.371], [3.605, 2.819, 19.391], [5.763, 7.391, 12.667], [6.796, 5.862, 17.586], [8.582, 8.393, 17.131], [7.695, 8.12, 12.673]]}, "structure_after_r2SCAN": {"cell_angstrom": [10.5, 10.5, 29.0], "elements": "Si O O O O O O Si O Si O O Si O Si Si O O O O O O O Si O Si Si Si O Si O O Si O Si O O O Si Si O O O O O O Si Si O O O O O O Si Si O O O O O Si Si O O O O Si O Si O Si Hf O O Hf O O Hf Hf Hf O O Hf O O Hf O O O O O O Hf Hf O O Hf O O O O O O O O Hf O O Hf O O Hf Hf O O Hf O O O O O O Hf O Hf O O O Hf O O O Hf Hf Hf Hf O O O O O Hf Hf O Sc Y Y O O Y O O O O O Y Sc O Y O O O Y", "tags": "11101010101011101001100101010110001111101001011000011100110100110100000121111222111222112121221211121112111222122122121122212111121221212121222211111111111111111111", "positions_angstrom": [[8.359, 3.612, 11.507], [5.077, 0.914, 11.715], [3.857, 5.524, 12.751], [4.388, 4.452, 6.095], [1.669, 7.308, 11.158], [7.135, 4.186, 6.028], [4.523, 3.446, 11.326], [8.097, 5.47, 6.404], [7.571, 2.211, 11.899], [2.338, 1.19, 5.84], [6.536, 1.344, 9.786], [5.652, 2.505, 7.472], [5.108, 7.015, 9.575], [6.739, 6.596, 9.964], [4.605, 6.824, 13.442], [0.326, 8.301, 8.464], [9.664, 6.825, 12.162], [5.387, 7.601, 8.073], [7.51, 8.94, 7.006], [9.973, 3.423, 11.404], [6.747, 1.042, 14.02], [2.685, 3.723, 7.807], [7.8, 0.941, 7.597], [0.677, 3.994, 10.466], [9.202, 10.196, 5.451], [6.687, 0.892, 11.347], [0.176, 9.542, 5.782], [3.664, 4.83, 11.288], [9.549, 5.746, 5.703], [3.873, 1.942, 11.264], [3.393, 7.853, 13.86], [5.148, 8.707, 5.811], [6.307, 1.23, 8.244], [0.181, 9.492, 7.396], [2.574, 8.507, 10.426], [1.369, 2.944, 14.825], [9.933, 7.982, 9.793], [4.205, 5.717, 10.043], [7.314, 5.258, 9.12], [5.132, 10.328, 6.067], [7.824, 4.631, 12.65], [1.743, 5.409, 5.867], [5.978, 4.854, 8.309], [2.11, 4.33, 11.18], [0.517, 6.892, 7.674], [3.286, 1.805, 9.727], [5.745, 0.362, 15.062], [0.481, 6.482, 6.1], [0.49, 7.967, 5.314], [2.345, 2.781, 5.382], [3.814, 0.568, 5.522], [4.166, 8.18, 10.201], [1.829, 8.673, 9.006], [0.919, 2.852, 9.342], [2.765, 4.144, 6.237], [6.256, 7.944, 6.742], [7.792, 4.105, 10.095], [9.949, 1.222, 15.666], [8.501, 5.274, 7.979], [7.388, 9.991, 11.594], [6.557, 0.323, 5.404], [7.849, 10.387, 6.335], [10.274, 2.656, 15.114], [2.501, 9.794, 11.346], [1.267, 0.123, 5.21], [0.129, 5.464, 10.049], [5.297, 0.058, 7.693], [2.272, 2.344, 8.553], [1.971, 1.234, 7.423], [5.749, 4.013, 6.918], [7.004, 6.656, 6.124], [0.12, 6.878, 10.859], [9.793, 2.364, 23.032], [4.697, 1.08, 19.041], [7.131, 4.37, 19.659], [3.198, 7.046, 18.399], [1.657, 0.708, 19.795], [3.395, 4.112, 23.459], [1.953, 7.611, 21.937], [4.544, 5.861, 23.025], [5.392, 4.689, 16.034], [4.234, 5.181, 18.588], [1.208, 8.536, 17.146], [9.792, 5.863, 23.041], [5.793, 5.862, 21.44], [5.835, 0.61, 23.406], [1.51, 4.38, 16.454], [8.016, 7.347, 14.448], [8.644, 7.614, 23.468], [9.324, 3.15, 13.941], [8.647, 0.62, 23.467], [7.177, 10.612, 19.616], [8.645, 4.112, 23.462], [4.542, 9.358, 23.031], [1.122, 9.352, 19.128], [0.543, 9.356, 21.456], [3.194, 9.214, 18.617], [8.08, 4.127, 17.638], [9.88, 7.769, 19.221], [0.586, 4.114, 23.405], [3.643, 7.213, 16.506], [8.423, 2.28, 18.173], [9.669, 4.557, 18.789], [3.071, 9.36, 21.643], [7.271, 7.541, 19.847], [5.801, 9.243, 14.954], [6.691, 7.817, 15.997], [8.322, 2.364, 21.643], [0.587, 0.613, 23.405], [7.208, 7.613, 21.934], [9.936, 10.303, 18.406], [3.395, 7.611, 23.458], [9.794, 9.362, 23.042], [5.995, 5.974, 19.33], [8.322, 9.365, 21.656], [3.067, 5.861, 21.642], [8.252, 8.969, 18.789], [0.55, 2.362, 21.45], [1.716, 4.114, 19.914], [5.95, 3.357, 17.536], [0.541, 5.866, 21.454], [3.074, 2.36, 21.649], [5.836, 4.118, 23.406], [6.505, 1.545, 18.245], [3.396, 0.609, 23.462], [5.023, 9.484, 19.384], [1.714, 2.803, 17.712], [4.167, 0.836, 14.832], [1.249, 9.29, 14.584], [7.21, 0.614, 21.939], [4.645, 7.492, 19.724], [8.32, 5.864, 21.652], [5.835, 7.608, 23.401], [0.309, 5.989, 19.439], [7.206, 4.114, 21.934], [2.011, 7.627, 15.445], [4.542, 2.361, 23.038], [9.988, 3.857, 16.274], [5.796, 2.368, 21.455], [3.43, 4.145, 15.938], [0.586, 7.613, 23.415], [5.796, 9.357, 21.448], [1.957, 4.111, 21.933], [1.959, 0.61, 21.935], [5.312, 3.458, 14.432], [7.229, 2.957, 13.981], [0.103, 2.286, 19.166], [10.149, 9.729, 16.121], [6.157, 8.856, 17.864], [5.424, 6.371, 14.813], [2.901, 10.052, 13.351], [1.538, 5.862, 17.823], [2.885, 1.806, 12.558], [7.501, 4.331, 15.6], [1.802, 7.482, 19.864], [6.303, 0.768, 16.526], [9.253, 5.524, 14.164], [3.456, 2.706, 14.345], [0.889, 6.014, 15.094], [3.424, 2.981, 19.04], [5.632, 7.454, 12.416], [6.656, 6.05, 17.318], [8.426, 8.562, 16.813], [7.634, 7.98, 12.262]]}, "run_times": ["melt and quench of 2 cells with the learned potential PET-MAD, 64 runs (164 atoms): 2,374 to 6,176 s each on 4 vCPUs (AMD EPYC, Intel Xeon).", "r²SCAN relaxation, 128 runs (164 atoms): 116 to 1,543 s each on 16 vCPUs (AMD EPYC, Intel Xeon).", "HSE06 single point, 4 runs (164 atoms): 417 to 856 s each on 16 vCPUs (AMD EPYC, Intel Xeon)."]}